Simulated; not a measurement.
{"formula": "LiMgPO4", "space_group": "Pnma", "property": "formation and cohesive energy", "units": {"formation energy": "eV per atom", "cohesive energy": "eV per atom"}, "notes": ["The measured volume is a single paper's, mostly at room temperature, and other papers' can differ from it by 1 or 2%.", "These energies are for 0 K, without zero-point motion, and without spin–orbit coupling unless their method names it.", "The starting structure is a measured one from the Crystallography Open Database, with 28 atoms in the primitive cell.", "A method without structure_from relaxed the crystal itself. Its time sums all of its runs on this crystal, with any search of magnetic orders. A method with structure_from starts from that ground state, whose runs its time leaves out, and so does one with relaxed_again_from, which then relaxes the crystal by its own method. Runs on elements and free atoms, which many crystals share, are mostly left out too. Machines differ, so like runs' times can differ severalfold. K-points are counted before symmetry."], "calculated": {"the local density approximation": [{"method": "LDA", "program": "dft", "notes": ["Its PAW files were made for PBE, and in tests two programs' LDA formation energies typically differed by 0.01 eV per atom, and by 0.02 in oxides."], "values": {"formation energy": -2.879}, "volume_above_measured_percent": -4.6, "vCPU_hours": 0.16, "longest_run": "LDA single point (28 atoms, 36 k-points, spin-polarised): 47 s on 4 vCPUs (Intel Xeon)"}], "GGAs": [{"method": "BLYP", "program": "dft", "values": {"formation energy": -2.621}, "volume_above_measured_percent": 5.1, "vCPU_hours": 0.16, "longest_run": "BLYP relaxation (28 atoms, 36 k-points, 7 steps): 31 s on 4 vCPUs (Intel Xeon)"}, {"method": "PBE", "program": "dft", "values": {"formation energy": -2.538}, "volume_above_measured_percent": 3.1, "vCPU_hours": 0.16, "longest_run": "PBE single point (28 atoms, 36 k-points, spin-polarised): 50 s on 4 vCPUs (Intel Xeon)"}, {"method": "PBEsol", "program": "dft", "values": {"formation energy": -2.619}, "volume_above_measured_percent": -0.3, "vCPU_hours": 0.11, "longest_run": "PBEsol relaxation (28 atoms, 36 k-points, 6 steps): 28 s on 4 vCPUs (Intel Xeon)"}, {"method": "revPBE", "program": "dft", "values": {"formation energy": -2.396}, "volume_above_measured_percent": 6.4, "vCPU_hours": 0.13, "longest_run": "revPBE relaxation (28 atoms, 36 k-points, 7 steps): 32 s on 4 vCPUs (Intel Xeon)"}, {"method": "RPBE", "program": "dft", "values": {"formation energy": -2.385}, "volume_above_measured_percent": 7.2, "vCPU_hours": 0.21, "longest_run": "RPBE single point (28 atoms, 36 k-points, spin-polarised): 50 s on 4 vCPUs (Intel Xeon)"}], "GGAs with dispersion forces": [{"method": "PBE+D3", "program": "dft", "values": {"formation energy": -2.619}, "volume_above_measured_percent": -0.6, "vCPU_hours": 0.18, "longest_run": "PBE+D3 single point (28 atoms, 36 k-points, spin-polarised): 49 s on 4 vCPUs (Intel Xeon)"}, {"method": "revPBE+D3", "program": "dft", "values": {"formation energy": -2.552}, "volume_above_measured_percent": -1.1, "vCPU_hours": 0.19, "longest_run": "revPBE+D3 single point (28 atoms, 36 k-points, spin-polarised): 50 s on 4 vCPUs (Intel Xeon)"}], "meta-GGAs": [{"method": "r²SCAN", "program": "dft", "values": {"formation energy": -2.772, "cohesive energy": 5.35}, "volume_above_measured_percent": -0.9, "vCPU_hours": 0.22, "longest_run": "r²SCAN single point (28 atoms, 36 k-points, spin-polarised): 53 s on 4 vCPUs (Intel Xeon)", "notes_on_the_results": {"notes": ["Its formation energy is from bcc Li (space group Im-3m), hcp Mg (space group P6_3/mmc), black P (space group Cmce; measured enthalpies usually start from red P or else from white P, which lies higher) and O₂ molecules."]}}, {"method": "r²SCAN+D3", "program": "dft", "values": {"formation energy": -2.816}, "volume_above_measured_percent": -2.5, "vCPU_hours": 0.23, "longest_run": "r²SCAN+D3 single point (28 atoms, 36 k-points, spin-polarised): 55 s on 4 vCPUs (Intel Xeon)"}, {"method": "r²SCAN+D4", "program": "dft", "values": {"formation energy": -2.813}, "volume_above_measured_percent": -2.0, "vCPU_hours": 0.23, "longest_run": "r²SCAN+D4 single point (28 atoms, 36 k-points, spin-polarised): 54 s on 4 vCPUs (Intel Xeon)"}, {"method": "r²SCAN+rVV10", "program": "dft", "values": {"formation energy": -2.815, "cohesive energy": 5.44}, "volume_above_measured_percent": -2.0, "vCPU_hours": 0.15, "longest_run": "r²SCAN+rVV10 single point with band energies (28 atoms, 36 k-points, bands at 72 k-points): 10 s on 16 vCPUs (AMD EPYC)"}], "hybrid functionals": [{"method": "B3LYP", "program": "dft", "values": {"formation energy": -2.773}, "volume_above_measured_percent": 1.5, "vCPU_hours": 0.58, "longest_run": "r²SCAN single point (28 atoms, 36 k-points, spin-polarised): 53 s on 4 vCPUs (Intel Xeon)"}, {"method": "HSE06", "program": "dft", "values": {"formation energy": -2.664}, "volume_above_measured_percent": -0.3, "vCPU_hours": 0.44, "longest_run": "r²SCAN single point (28 atoms, 36 k-points, spin-polarised): 53 s on 4 vCPUs (Intel Xeon)"}, {"method": "HSE06+D3", "program": "dft", "values": {"formation energy": -2.744}, "volume_above_measured_percent": -4.0, "vCPU_hours": 0.61, "longest_run": "HSE06+D3 relaxation (28 atoms, 18 k-points, 6 steps): 49 s on 16 vCPUs (Intel Xeon)"}, {"method": "HSEsol", "program": "dft", "values": {"formation energy": -2.742}, "volume_above_measured_percent": -2.6, "vCPU_hours": 1.2, "longest_run": "HSEsol relaxation (28 atoms, 18 k-points, 6 steps): 3.1 min on 16 vCPUs (AMD EPYC)"}, {"method": "PBE0", "program": "dft", "values": {"formation energy": -2.673}, "volume_above_measured_percent": -0.4, "vCPU_hours": 0.56, "longest_run": "PBE0 relaxation (28 atoms, 18 k-points, 5 steps): 58 s on 16 vCPUs (Intel Xeon)"}, {"method": "r²SCAN0", "program": "dft", "values": {"formation energy": -2.833}, "volume_above_measured_percent": -2.7, "vCPU_hours": 0.52, "longest_run": "r²SCAN single point (28 atoms, 36 k-points, spin-polarised): 53 s on 4 vCPUs (Intel Xeon)"}, {"method": "r²SCANh", "program": "dft", "values": {"formation energy": -2.798}, "volume_above_measured_percent": -1.6, "vCPU_hours": 0.58, "longest_run": "r²SCAN single point (28 atoms, 36 k-points, spin-polarised): 53 s on 4 vCPUs (Intel Xeon)"}]}}